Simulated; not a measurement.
{"material": "Er₃Si₅ on InAlP₂(001)", "family": "semiconductors under one contact", "design": {"semiconductor": "InAlP2", "face": "(001)", "contact": "Er3Si5"}, "name": "Er₃Si₅ on InAlP₂(001)", "semiconductor": "InAlP2", "semiconductor_face": "(001)", "contact": "Er3Si5", "contact_structure": "AlB₂ type with ordered vacancies", "contact_space_group": "P-62m", "spin": "none, so any magnetic order is left out", "terminating_element": null, "segregated_element": null, "method": "Periodic cells of alternating semiconductor and contact, each with two interfaces and its own orientation of the contact, which takes the strain. The learned potential PET-MAD chose each cell's endings and arrangement. Our DFT code then relaxed all but the semiconductor's middle in r²SCAN (PAW, 480 eV). A barrier joins r²SCAN's Fermi level to the bulk's HSE06 band edges through the electrostatic potential in that middle, with spin–orbit coupling in the valence edge. It and the interface energy are means of the cell's two interfaces. The interface energy is against the bulk semiconductor and the strained contact, whose strain energy is the learned potential's, at the chemical potentials given, which are in the middle of any range that is left free, and against the pure element for any added atoms. That with no reservoir has each cell at the potentials that favour it least, of those that the two crystals allow with the difference between the two mixed elements held as given. A relaxation has settled once its forces are under 0.12 eV/Å and the next step promises under 0.03 eV, or once they are under 0.35 eV/Å and two steps have gained under 0.03 eV.", "check_against_measurements": {"summary": "The calculated electron barriers were compared with 84 published values, for cleanly laid metals and a few silicides on 16 semiconductors, and their difference between two semiconductors under one contact was 0.42 eV off (root mean square), or 0.38 eV without two partly finished cases. Diamond, SiC, GaN and ZnO were then set aside, as their barriers had been 0.6 to 1.2 eV off in separate checks of changing the contact, and on the other eleven it was 0.30 eV off, against 0.58 eV for predicting none, with barriers that were 0.16 eV too low on average, and nearly 0.4 eV on ZnS, ZnTe and CdTe. The difference between two contacts on one III–V crystal was worse than predicting none, and so was that between two nitrides or other such compounds on Si or Ge. On Ge, counting a later comparison, six of the seven contacts that were calculated under 0.35 eV measure 0.49 to 0.60. The ordered alloys, InAs, GaSb, AlSb, AlP, BP, BAs, BeTe, CdSe, the polar faces of CdS, compound contacts on any of these but Si and Ge, hole barriers, interface energies and the effect of changing the face are unchecked.", "properties": {"electron barrier": {"bar": "missed, with an error in a change of 0.42 eV, against a bar of 0.40 and 1.50 for predicting no change, once two partly finished cases are counted", "least_change_taken_as_resolved": "0.45 eV"}}, "failed": {"a barrier's change between two contacts on one III–V crystal": "an error in a change of 0.22 eV, against a bar of 0.40 and 0.17 for predicting no change", "a barrier's change between two nitrides or other such compounds on Si or Ge": "an error in a change of 0.36 eV, against a bar of 0.40 and 0.26 for predicting no change"}}, "known_limit": "Where our DFT code holds a lanthanide's 4f shell in the core, it uses pslibrary's PAW files with an added f projector. That projector was set by agreement with VASP, so a repeat in VASP isn't wholly independent.", "notes": ["the 4f electrons of Er are held in the core, as for a trivalent atom", "every interface is clean and at 0 K; the search lets the outer 3 to 4 Å of each crystal mix, which for a reactive metal can take up most or all of the contact, as that may be only 11 Å thick", "the search is short and can miss the lowest arrangement, and the barriers have no image lowering or band bending", "the k-mesh is shifted to leave out the zone's centre, so states at a band's very edge aren't sampled; a negative barrier means that the Fermi level lies in the band, and its size is rough", "VASP supplied the band edges' small steps from the k-mesh to the true extrema, and the spin–orbit shift", "the learned potential was given Y in place of Er", "the two mixed elements' chemical potentials differ as the energies of formation of InP and AlP do, or as nearly as the contact allows", "InAlP₂ is an ordered crystal, which stands for the alloy with equal parts"], "caution": "Some of these results are doubtful; see the notes after them.", "electron_barrier_eV": 1.26, "hole_barrier_eV": 0.97, "hse06_band_gap_eV": 2.23, "interface_energy_J_per_m2": -0.16, "interface_energy_with_no_reservoir_J_per_m2": 0.57, "values_are": "means over the cells", "cells_without_a_result": 0, "barrier_standard_error_eV": 0.55, "barrier_standard_error_is": "from the difference between a cell's two interfaces", "chemical_potentials_against_the_elements_eV": {"In": -0.36, "Al": -1.1, "P": -0.36, "Er": -0.93, "Si": -0.56}, "cells": [{"contact_face": "(11-20)", "contact_strains_percent": [6.5, -2.6], "area_angstrom2": 96.6, "formula": "Al24Er31In24P54Si40", "electron_barrier_eV": 1.37, "hole_barrier_eV": 0.87, "interface_energy_J_per_m2": -0.23, "rough_electron_barriers_at_the_semiconductors_upper_and_lower_faces_from_the_field_in_its_middle_eV": [1.87, 0.87], "k_mesh": [4, 2, 1], "largest_force_eV_per_angstrom": 0.073, "relaxation_settled": true, "thickest_mixed_layer_angstrom": 2.0, "contact_atoms": 71, "contact_atoms_over_3.6_angstrom_from_the_semiconductors": 51, "structure_from_the_learned_potential": {"lattice_angstrom": [[0.0, 8.024, 0.0], [-12.035, 0.0, 0.0], [-5.868, -2.043, 40.224]], "species": ["Si", "Si", "Si", "Si", "Si", "Si", "Si", "Si", "Si", "Si", "Er", "Er", "Er", "Er", "Er", "Er", "P", "P", "P", "P", "P", "P", "Er", "In", "In", "In", "In", "In", "In", "P", "P", "P", "P", "P", "P", "Al", "Al", "Al", "Al", "Al", "Al", "P", "P", "P", "P", "P", "P", "In", "In", "In", "In", "In", "In", "P", "P", "P", "P", "P", "P", "Al", "Al", "Al", "Al", "Al", "Al", "P", "P", "P", "P", "P", "P", "In", "In", "In", "In", "In", "In", "P", "P", "P", "P", "P", "P", "Al", "Al", "Al", "Al", "Al", "Al", "P", "P", "P", "P", "P", "P", "In", "In", "In", "In", "In", "In", "P", "P", "P", "P", "P", "P", "Al", "Al", "Al", "Al", "Al", "Al", "P", "P", "P", "P", "P", "P", "Er", "Er", "Er", "Er", "Er", "Er", "Si", "Si", "Si", "Si", "Si", "Si", "Si", "Si", "Si", "Si", "Er", "Er", "Er", "Er", "Er", "Er", "Si", "Si", "Si", "Si", "Si", "Si", "Si", "Si", "Si", "Si", "Er", "Er", "Er", "Er", "Er", "Er", "Si", "Si", "Si", "Si", "Si", "Si", "Si", "Si", "Si", "Si", "Er", "Er", "Er", "Er", "Er", "Er"], "cartesian_positions_angstrom": [[-0.219, 2.026, -15.838], [-0.219, 6.031, -15.854], [-8.143, 5.985, -15.565], [-8.137, 2.073, -15.56], [-4.335, 2.013, -15.488], [-4.328, 6.043, -15.492], [-10.266, 2.047, -14.444], [-10.269, 6.011, -14.45], [-2.189, 2.016, -14.413], [-2.185, 6.036, -14.417], [-8.231, 0.018, -13.583], [-0.138, 0.017, -13.403], [-0.234, 4.032, -13.357], [-4.266, 4.03, -13.255], [-8.175, 4.03, -13.241], [-4.209, 0.016, -13.212], [-6.279, 1.909, -12.276], [-6.276, 6.145, -12.277], [-10.204, 4.019, -11.428], [-2.092, 8.024, -11.429], [-2.256, 4.014, -11.409], [-9.976, 8.032, -11.4], [-7.463, 0.01, -10.369], [-2.034, 2.002, -9.919], [-2.034, 6.024, -9.917], [-10.166, 2.071, -9.878], [-10.164, 5.967, -9.879], [-5.85, 2.68, -9.826], [-5.845, 5.371, -9.829], [-7.993, 6.065, -8.384], [-7.997, 1.976, -8.382], [-0.058, 2.009, -8.276], [-3.99, 1.996, -8.265], [-3.986, 6.04, -8.261], [-0.056, 6.025, -8.276], [-7.998, 4.021, -7.039], [0.0, 4.018, -6.998], [-0.032, 8.029, -6.998], [-3.964, 4.017, -6.982], [-4.032, 0.008, -6.984], [-8.029, 8.031, -6.957], [-10.048, 0.0, -5.706], [-9.999, 4.012, -5.73], [-6.03, 0.0, -5.682], [-6.011, 4.012, -5.718], [-2.024, 0.0, -5.687], [-1.98, 4.012, -5.673], [-10.03, 6.018, -4.14], [-10.03, 2.006, -4.14], [-6.018, 6.018, -4.14], [-6.018, 2.006, -4.14], [-2.006, 6.018, -4.14], [-2.006, 2.006, -4.14], [-8.024, 6.018, -2.588], [-8.024, 2.006, -2.588], [-4.012, 6.018, -2.588], [-4.012, 2.006, -2.588], [-12.035, 6.018, -2.588], [-12.035, 2.006, -2.588], [-8.024, 8.024, -1.294], [-8.024, 4.012, -1.294], [-4.012, 8.024, -1.294], [-4.012, 4.012, -1.294], [0.0, 0.0, -1.294], [0.0, 4.012, -1.294], [-10.03, 0.0, 0.0], [-10.03, 4.012, 0.0], [-6.018, 0.0, 0.0], [-6.018, 4.012, 0.0], [-2.006, 0.0, 0.0], [-2.006, 4.012, 0.0], [-10.03, 6.018, 1.552], [-10.03, 2.006, 1.552], [-6.018, 6.018, 1.552], [-6.018, 2.006, 1.552], [-2.006, 6.018, 1.552], [-2.006, 2.006, 1.552], [-8.024, 6.018, 3.104], [-8.024, 2.006, 3.104], [-4.012, 6.018, 3.104], [-4.012, 2.006, 3.104], [-12.035, 6.018, 3.104], [-12.035, 2.006, 3.104], [-8.024, 8.024, 4.398], [-8.024, 4.012, 4.398], [-4.012, 8.024, 4.398], [-4.012, 4.012, 4.398], [0.0, 0.0, 4.398], [0.0, 4.012, 4.398], [-10.028, -0.007, 5.684], [-10.027, 4.005, 5.674], [-6.018, -0.007, 5.682], [-6.018, 4.005, 5.677], [-2.007, -0.007, 5.694], [-2.008, 4.005, 5.675], [-10.031, 2.005, 7.259], [-10.031, 6.005, 7.259], [-6.021, 2.002, 7.259], [-6.021, 6.009, 7.259], [-2.016, 2.012, 7.27], [-2.015, 5.999, 7.27], [-8.023, 6.001, 8.794], [-8.023, 2.0, 8.794], [-4.026, 5.992, 8.804], [-4.026, 2.008, 8.804], [-12.034, 2.011, 8.788], [-12.034, 5.988, 8.789], [-4.006, 8.012, 10.119], [-0.007, 8.012, 10.093], [-8.035, 8.013, 10.126], [-8.015, 4.001, 10.137], [-4.03, 4.0, 10.176], [-12.022, 3.999, 10.162], [-6.018, 8.004, 11.398], [-1.993, 8.004, 11.38], [-10.055, 8.005, 11.377], [-2.006, 3.992, 11.427], [-6.058, 3.994, 11.5], [-9.981, 3.992, 11.462], [-2.088, 6.022, 13.28], [-2.088, 1.958, 13.28], [-6.004, 1.919, 13.312], [-6.006, 6.062, 13.313], [-10.168, 6.037, 13.276], [-10.168, 1.944, 13.279], [-4.047, 3.988, 14.351], [-0.084, 3.989, 14.366], [-0.078, 8.0, 14.368], [-8.095, 8.0, 14.455], [-4.09, 8.0, 14.528], [-6.146, 3.991, 15.515], [-10.039, 3.992, 15.566], [-2.072, 8.006, 15.658], [-10.099, 8.004, 15.644], [-2.072, 3.995, 15.668], [-0.051, 1.998, 16.702], [-0.051, 5.984, 16.703], [-8.124, 1.982, 16.702], [-8.124, 5.999, 16.703], [-4.041, 1.991, 16.734], [-4.044, 5.991, 16.733], [-6.064, 3.989, 17.854], [-6.085, 8.001, 17.619], [-1.789, 3.989, 18.027], [-1.826, 7.998, 18.019], [-10.306, 3.99, 17.953], [-10.322, 8.002, 18.007], [-3.998, 3.994, 18.978], [-4.067, 8.004, 18.951], [-8.142, 3.995, 18.97], [-8.097, 8.003, 18.953], [-6.085, 1.962, 20.047], [-6.083, 6.021, 20.049], [-2.126, 1.979, 20.14], [-2.127, 6.004, 20.147], [-10.025, 1.989, 20.139], [-10.03, 5.995, 20.14], [-0.057, 3.988, 20.975], [-0.05, 8.007, 20.972], [-7.872, 3.989, 21.341], [-7.922, 8.0, 21.337], [-4.298, 3.99, 21.335], [-4.247, 8.004, 21.327], [-10.096, 3.995, 22.344], [-10.109, 8.003, 22.353], [-2.066, 3.982, 22.302], [-2.047, 8.016, 22.312], [-0.045, 1.992, 23.408], [-0.073, 5.994, 23.398], [-8.138, 1.983, 23.534], [-8.137, 5.998, 23.538], [-4.043, 1.983, 23.5], [-4.023, 6.001, 23.505]]}, "structure_relaxed_in_r2scan": {"lattice_angstrom": [[0.0, 8.024, 0.0], [-12.035, 0.0, 0.0], [-5.859, -2.036, 40.06]], "species": ["Si", "Si", "Si", "Si", "Si", "Si", "Si", "Si", "Si", "Si", "Er", "Er", "Er", "Er", "Er", "Er", "P", "P", "P", "P", "P", "P", "Er", "In", "In", "In", "In", "In", "In", "P", "P", "P", "P", "P", "P", "Al", "Al", "Al", "Al", "Al", "Al", "P", "P", "P", "P", "P", "P", "In", "In", "In", "In", "In", "In", "P", "P", "P", "P", "P", "P", "Al", "Al", "Al", "Al", "Al", "Al", "P", "P", "P", "P", "P", "P", "In", "In", "In", "In", "In", "In", "P", "P", "P", "P", "P", "P", "Al", "Al", "Al", "Al", "Al", "Al", "P", "P", "P", "P", "P", "P", "In", "In", "In", "In", "In", "In", "P", "P", "P", "P", "P", "P", "Al", "Al", "Al", "Al", "Al", "Al", "P", "P", "P", "P", "P", "P", "Er", "Er", "Er", "Er", "Er", "Er", "Si", "Si", "Si", "Si", "Si", "Si", "Si", "Si", "Si", "Si", "Er", "Er", "Er", "Er", "Er", "Er", "Si", "Si", "Si", "Si", "Si", "Si", "Si", "Si", "Si", "Si", "Er", "Er", "Er", "Er", "Er", "Er", "Si", "Si", "Si", "Si", "Si", "Si", "Si", "Si", "Si", "Si", "Er", "Er", "Er", "Er", "Er", "Er"], "cartesian_positions_angstrom": [[-0.21, 2.018, -15.863], [-0.212, 6.026, -15.861], [-8.139, 5.99, -15.502], [-8.141, 2.055, -15.503], [-4.298, 2.014, -15.454], [-4.306, 6.032, -15.437], [-10.305, 2.033, -14.405], [-10.304, 6.012, -14.41], [-2.142, 2.012, -14.384], [-2.149, 6.032, -14.378], [-8.265, 0.01, -13.529], [-0.145, 0.01, -13.403], [-0.217, 4.022, -13.375], [-4.252, 4.024, -13.212], [-8.177, 4.022, -13.233], [-4.209, 0.008, -13.176], [-6.295, 1.898, -12.313], [-6.296, 6.142, -12.306], [-10.196, 4.018, -11.453], [-2.104, 8.027, -11.439], [-2.228, 4.016, -11.424], [-10.0, 8.029, -11.382], [-7.52, 0.004, -10.35], [-2.034, 2.003, -9.926], [-2.034, 6.028, -9.926], [-10.166, 2.082, -9.887], [-10.165, 5.951, -9.886], [-5.852, 2.663, -9.852], [-5.852, 5.372, -9.85], [-7.995, 6.055, -8.403], [-7.994, 1.976, -8.405], [-0.057, 2.008, -8.29], [-3.985, 1.991, -8.282], [-3.983, 6.037, -8.28], [-0.057, 6.021, -8.289], [-8.005, 4.015, -7.03], [-0.005, 4.014, -7.001], [-0.03, 8.026, -7.004], [-3.971, 4.013, -6.997], [-4.032, 0.002, -6.998], [-8.019, 8.027, -6.968], [-10.04, 0.001, -5.72], [-10.007, 4.013, -5.732], [-6.027, 0.001, -5.693], [-6.012, 4.013, -5.727], [-2.024, 0.001, -5.694], [-1.989, 4.012, -5.681], [-10.03, 6.018, -4.14], [-10.03, 2.006, -4.14], [-6.018, 6.018, -4.14], [-6.018, 2.006, -4.14], [-2.006, 6.018, -4.14], [-2.006, 2.006, -4.14], [-8.024, 6.018, -2.588], [-8.024, 2.006, -2.588], [-4.012, 6.018, -2.588], [-4.012, 2.006, -2.588], [-12.035, 6.018, -2.588], [-12.035, 2.006, -2.588], [-8.024, 8.024, -1.294], [-8.024, 4.012, -1.294], [-4.012, 8.024, -1.294], [-4.012, 4.012, -1.294], [0.0, 0.0, -1.294], [0.0, 4.012, -1.294], [-10.03, 0.0, 0.0], [-10.03, 4.012, 0.0], [-6.018, 0.0, 0.0], [-6.018, 4.012, 0.0], [-2.006, 0.0, 0.0], [-2.006, 4.012, 0.0], [-10.03, 6.018, 1.552], [-10.03, 2.006, 1.552], [-6.018, 6.018, 1.552], [-6.018, 2.006, 1.552], [-2.006, 6.018, 1.552], [-2.006, 2.006, 1.552], [-8.024, 6.018, 3.104], [-8.024, 2.006, 3.104], [-4.012, 6.018, 3.104], [-4.012, 2.006, 3.104], [-12.035, 6.018, 3.104], [-12.035, 2.006, 3.104], [-8.024, 8.024, 4.398], [-8.024, 4.012, 4.398], [-4.012, 8.024, 4.398], [-4.012, 4.012, 4.398], [0.0, 0.0, 4.398], [0.0, 4.012, 4.398], [-10.032, -0.004, 5.704], [-10.031, 4.007, 5.696], [-6.021, -0.004, 5.702], [-6.022, 4.008, 5.699], [-2.011, -0.004, 5.711], [-2.011, 4.007, 5.694], [-10.048, 2.006, 7.269], [-10.048, 6.007, 7.269], [-6.034, 2.003, 7.27], [-6.034, 6.011, 7.27], [-2.03, 2.013, 7.275], [-2.03, 6.001, 7.275], [-8.043, 6.002, 8.824], [-8.044, 2.002, 8.824], [-4.04, 5.996, 8.832], [-4.04, 2.008, 8.832], [-12.056, 2.014, 8.818], [-12.056, 5.99, 8.818], [-4.034, 8.013, 10.143], [-0.048, 8.013, 10.11], [-8.063, 8.013, 10.14], [-8.045, 4.001, 10.164], [-4.06, 4.001, 10.19], [-12.048, 4.001, 10.184], [-6.053, 8.008, 11.444], [-2.029, 8.008, 11.444], [-10.097, 8.008, 11.415], [-2.042, 3.996, 11.488], [-6.084, 3.997, 11.544], [-10.023, 3.996, 11.518], [-2.05, 6.03, 13.31], [-2.051, 1.961, 13.31], [-5.937, 1.922, 13.309], [-5.939, 6.069, 13.309], [-10.118, 6.064, 13.286], [-10.119, 1.928, 13.286], [-4.028, 3.994, 14.338], [-0.054, 3.994, 14.378], [-0.055, 8.006, 14.411], [-8.056, 8.006, 14.443], [-4.088, 8.006, 14.539], [-6.16, 3.995, 15.479], [-9.978, 3.994, 15.53], [-2.061, 8.006, 15.655], [-10.062, 8.006, 15.647], [-2.058, 3.994, 15.631], [-0.026, 2.01, 16.678], [-0.028, 5.977, 16.679], [-8.096, 1.985, 16.708], [-8.096, 6.002, 16.709], [-4.036, 2.011, 16.729], [-4.036, 5.976, 16.727], [-6.058, 3.993, 17.822], [-6.063, 8.004, 17.633], [-1.831, 3.993, 17.987], [-1.77, 8.003, 18.026], [-10.258, 3.994, 17.917], [-10.344, 8.004, 18.023], [-4.003, 3.994, 18.954], [-4.031, 8.006, 18.915], [-8.118, 3.994, 18.93], [-8.1, 8.004, 18.919], [-6.07, 1.972, 19.993], [-6.066, 6.014, 20.0], [-2.142, 1.988, 20.096], [-2.14, 5.997, 20.102], [-9.988, 1.999, 20.09], [-9.993, 5.986, 20.091], [-0.042, 3.988, 20.883], [-0.033, 8.008, 20.839], [-7.893, 3.993, 21.296], [-7.908, 8.004, 21.298], [-4.257, 3.988, 21.302], [-4.227, 8.008, 21.29], [-10.097, 3.993, 22.266], [-10.112, 8.004, 22.254], [-2.035, 3.986, 22.229], [-2.019, 8.011, 22.225], [-0.035, 1.986, 23.297], [-0.049, 5.999, 23.296], [-8.157, 1.989, 23.434], [-8.16, 5.995, 23.436], [-3.982, 1.983, 23.418], [-3.972, 6.0, 23.41]]}}, {"contact_face": "(11-20)", "contact_strains_percent": [6.5, -2.6], "area_angstrom2": 96.6, "formula": "Al24Er30In24P56Si39", "electron_barrier_eV": 1.16, "hole_barrier_eV": 1.08, "interface_energy_J_per_m2": -0.1, "rough_electron_barriers_at_the_semiconductors_upper_and_lower_faces_from_the_field_in_its_middle_eV": [2.14, 0.17], "k_mesh": [4, 2, 1], "largest_force_eV_per_angstrom": 0.085, "relaxation_settled": true, "thickest_mixed_layer_angstrom": 1.2, "contact_atoms": 69, "contact_atoms_over_3.6_angstrom_from_the_semiconductors": 38, "structure_from_the_learned_potential": {"lattice_angstrom": [[8.024, 0.0, 0.0], [0.0, 12.035, 0.0], [-2.033, 4.097, 39.531]], "species": ["Si", "Si", "Si", "Si", "Si", "Si", "Si", "Si", "Si", "Er", "Er", "Er", "Er", "Er", "Er", "P", "P", "P", "P", "P", "P", "In", "In", "In", "In", "In", "In", "P", "P", "P", "P", "P", "P", "Al", "Al", "Al", "Al", "Al", "Al", "P", "P", "P", "P", "P", "P", "In", "In", "In", "In", "In", "In", "P", "P", "P", "P", "P", "P", "Al", "Al", "Al", "Al", "Al", "Al", "P", "P", "P", "P", "P", "P", "In", "In", "In", "In", "In", "In", "P", "P", "P", "P", "P", "P", "Al", "Al", "Al", "Al", "Al", "Al", "P", "P", "P", "P", "P", "P", "In", "In", "In", "In", "In", "In", "P", "P", "P", "P", "P", "P", "Al", "Al", "Al", "Al", "Al", "Al", "P", "P", "P", "P", "P", "P", "Er", "Er", "Er", "Er", "Er", "Er", "Si", "Si", "Si", "Si", "P", "P", "Si", "Si", "Si", "Si", "Si", "Si", "Er", "Er", "Er", "Er", "Er", "Er", "Si", "Si", "Si", "Si", "Si", "Si", "Si", "Si", "Si", "Si", "Er", "Er", "Er", "Er", "Er", "Er", "Si", "Si", "Si", "Si", "Si", "Si", "Si", "Si", "Si", "Si", "Er", "Er", "Er", "Er", "Er", "Er"], "cartesian_positions_angstrom": [[2.013, 9.93, -17.077], [6.025, 9.936, -16.621], [6.025, 5.98, -14.779], [2.013, 1.994, -14.752], [6.025, 2.034, -14.697], [2.015, 5.669, -14.681], [2.015, 10.117, -14.716], [6.025, 11.763, -13.825], [2.01, 7.921, -13.768], [7.999, 6.021, -12.648], [4.05, 6.022, -12.648], [0.025, 1.943, -12.639], [4.0, 1.944, -12.638], [3.994, 10.015, -12.606], [8.057, 10.014, -12.603], [2.013, 4.009, -11.732], [6.025, 3.987, -11.722], [6.027, 8.063, -11.698], [2.015, 11.987, -11.652], [6.026, 0.041, -11.474], [2.019, 8.017, -11.416], [6.022, 5.99, -9.892], [2.01, 2.038, -9.877], [2.011, 5.825, -9.823], [6.021, 2.192, -9.812], [6.021, 9.914, -9.825], [2.009, 10.173, -9.769], [8.014, 6.015, -8.322], [4.031, 6.015, -8.321], [0.017, 2.021, -8.31], [4.002, 2.02, -8.31], [8.011, 10.038, -8.283], [4.031, 10.039, -8.283], [0.01, 8.016, -6.991], [8.018, 0.023, -6.984], [4.012, 8.017, -6.991], [4.026, 0.023, -6.983], [8.027, 4.02, -6.983], [4.018, 4.02, -6.983], [6.023, 0.005, -5.707], [6.023, 4.009, -5.711], [6.023, 8.019, -5.722], [2.011, 0.001, -5.722], [2.011, 4.016, -5.714], [2.011, 8.02, -5.715], [6.018, 10.03, -4.14], [6.018, 2.006, -4.14], [6.018, 6.018, -4.14], [2.006, 10.03, -4.14], [2.006, 2.006, -4.14], [2.006, 6.018, -4.14], [0.0, 10.03, -2.588], [0.0, 2.006, -2.588], [0.0, 6.018, -2.588], [4.012, 10.03, -2.588], [4.012, 2.006, -2.588], [4.012, 6.018, -2.588], [0.0, 0.0, -1.294], [0.0, 4.012, -1.294], [0.0, 8.024, -1.294], [4.012, 12.035, -1.294], [4.012, 4.012, -1.294], [4.012, 8.024, -1.294], [6.018, 0.0, 0.0], [6.018, 4.012, 0.0], [6.018, 8.024, 0.0], [2.006, 0.0, 0.0], [2.006, 4.012, 0.0], [2.006, 8.024, 0.0], [6.018, 10.03, 1.552], [6.018, 2.006, 1.552], [6.018, 6.018, 1.552], [2.006, 10.03, 1.552], [2.006, 2.006, 1.552], [2.006, 6.018, 1.552], [0.0, 10.03, 3.104], [0.0, 2.006, 3.104], [0.0, 6.018, 3.104], [4.012, 10.03, 3.104], [4.012, 2.006, 3.104], [4.012, 6.018, 3.104], [0.0, 0.0, 4.398], [0.0, 4.012, 4.398], [0.0, 8.024, 4.398], [4.012, 12.035, 4.398], [4.012, 4.012, 4.398], [4.012, 8.024, 4.398], [6.018, -0.007, 5.679], [6.018, 4.006, 5.678], [6.018, 8.017, 5.68], [2.006, -0.007, 5.678], [2.006, 4.006, 5.678], [2.006, 8.017, 5.68], [2.003, 2.0, 7.259], [6.014, 2.0, 7.26], [6.016, 10.024, 7.263], [2.004, 6.01, 7.263], [2.002, 10.023, 7.263], [6.013, 6.01, 7.264], [8.021, 6.006, 8.795], [4.009, 10.018, 8.795], [8.021, 1.99, 8.792], [4.008, 1.999, 8.793], [8.021, 10.022, 8.798], [4.009, 6.0, 8.799], [4.01, 12.029, 10.125], [8.022, 3.995, 10.124], [8.023, 12.026, 10.142], [4.011, 8.009, 10.131], [8.022, 8.014, 10.131], [4.011, 3.997, 10.144], [6.008, 12.022, 11.418], [1.995, 3.984, 11.419], [2.014, 12.023, 11.419], [6.027, 3.984, 11.421], [2.005, 8.002, 11.412], [6.016, 8.002, 11.412], [5.999, 1.982, 13.32], [1.983, 1.983, 13.32], [5.972, 10.006, 13.312], [1.951, 5.997, 13.313], [2.011, 10.005, 13.312], [6.032, 5.997, 13.314], [3.992, 4.048, 14.373], [8.003, 11.93, 14.395], [3.992, 7.954, 14.376], [8.004, 8.04, 14.401], [8.007, 4.062, 14.529], [3.995, 11.951, 14.506], [3.995, 2.035, 15.576], [8.007, 1.922, 15.574], [8.004, 6.071, 15.712], [3.992, 9.933, 15.671], [3.991, 5.995, 15.691], [8.002, 9.985, 15.733], [5.98, 7.999, 16.718], [2.0, 7.999, 16.718], [5.974, 11.982, 16.749], [2.008, 11.984, 16.747], [6.005, 4.017, 16.754], [1.978, 4.017, 16.755], [8.003, 1.978, 17.909], [3.992, 1.996, 17.908], [8.003, 6.384, 18.103], [3.992, 6.258, 18.053], [8.003, 9.618, 18.107], [3.993, 9.723, 18.051], [8.004, 4.107, 18.949], [3.992, 4.066, 19.015], [8.004, 11.896, 18.946], [3.991, 11.939, 18.991], [6.004, 2.001, 20.154], [1.981, 2.001, 20.154], [5.982, 5.971, 20.208], [2.002, 5.971, 20.208], [5.986, 10.051, 20.205], [1.997, 10.05, 20.204], [8.003, 8.011, 20.981], [3.991, 8.009, 21.075], [8.006, -0.052, 21.297], [3.993, 0.095, 21.349], [8.006, 4.045, 21.303], [3.993, 3.904, 21.383], [8.004, 9.919, 22.463], [3.991, 9.981, 22.439], [8.002, 6.123, 22.455], [3.992, 6.035, 22.466], [5.973, 8.022, 23.512], [2.01, 8.02, 23.513], [6.042, 11.975, 23.53], [1.941, 11.976, 23.532], [6.038, 4.063, 23.572], [1.945, 4.064, 23.572]]}, "structure_relaxed_in_r2scan": {"lattice_angstrom": [[8.024, 0.0, 0.0], [0.0, 12.035, 0.0], [-2.03, 4.116, 39.267]], "species": ["Si", "Si", "Si", "Si", "Si", "Si", "Si", "Si", "Si", "Er", "Er", "Er", "Er", "Er", "Er", "P", "P", "P", "P", "P", "P", "In", "In", "In", "In", "In", "In", "P", "P", "P", "P", "P", "P", "Al", "Al", "Al", "Al", "Al", "Al", "P", "P", "P", "P", "P", "P", "In", "In", "In", "In", "In", "In", "P", "P", "P", "P", "P", "P", "Al", "Al", "Al", "Al", "Al", "Al", "P", "P", "P", "P", "P", "P", "In", "In", "In", "In", "In", "In", "P", "P", "P", "P", "P", "P", "Al", "Al", "Al", "Al", "Al", "Al", "P", "P", "P", "P", "P", "P", "In", "In", "In", "In", "In", "In", "P", "P", "P", "P", "P", "P", "Al", "Al", "Al", "Al", "Al", "Al", "P", "P", "P", "P", "P", "P", "Er", "Er", "Er", "Er", "Er", "Er", "Si", "Si", "Si", "Si", "P", "P", "Si", "Si", "Si", "Si", "Si", "Si", "Er", "Er", "Er", "Er", "Er", "Er", "Si", "Si", "Si", "Si", "Si", "Si", "Si", "Si", "Si", "Si", "Er", "Er", "Er", "Er", "Er", "Er", "Si", "Si", "Si", "Si", "Si", "Si", "Si", "Si", "Si", "Si", "Er", "Er", "Er", "Er", "Er", "Er"], "cartesian_positions_angstrom": [[2.011, 9.933, -16.99], [6.023, 9.926, -16.542], [6.023, 6.061, -14.694], [2.011, 1.938, -14.67], [6.023, 2.075, -14.638], [2.011, 5.575, -14.597], [2.011, 10.136, -14.663], [6.022, 11.736, -13.828], [2.01, 7.896, -13.78], [8.021, 6.038, -12.619], [4.024, 6.038, -12.618], [-0.007, 1.916, -12.608], [4.028, 1.917, -12.608], [3.964, 9.999, -12.643], [8.081, 9.999, -12.643], [2.01, 3.956, -11.682], [6.022, 4.01, -11.69], [6.022, 8.06, -11.718], [2.01, 12.014, -11.663], [6.022, 0.064, -11.482], [2.011, 7.954, -11.457], [6.021, 6.021, -9.911], [2.009, 1.992, -9.877], [2.009, 5.805, -9.837], [6.021, 2.178, -9.824], [6.021, 9.934, -9.895], [2.009, 10.15, -9.835], [8.011, 6.008, -8.329], [4.031, 6.008, -8.329], [0.013, 2.015, -8.31], [4.004, 2.015, -8.31], [8.011, 10.034, -8.324], [4.03, 10.034, -8.324], [0.009, 8.02, -7.011], [8.014, 0.004, -7.001], [4.007, 8.02, -7.011], [4.026, 0.004, -7.001], [8.023, 4.015, -6.99], [4.017, 4.015, -6.99], [6.02, 0.002, -5.709], [6.02, 4.008, -5.708], [6.02, 8.022, -5.728], [2.008, -0.001, -5.726], [2.008, 4.019, -5.713], [2.008, 8.023, -5.72], [6.018, 10.03, -4.14], [6.018, 2.006, -4.14], [6.018, 6.018, -4.14], [2.006, 10.03, -4.14], [2.006, 2.006, -4.14], [2.006, 6.018, -4.14], [0.0, 10.03, -2.588], [0.0, 2.006, -2.588], [0.0, 6.018, -2.588], [4.012, 10.03, -2.588], [4.012, 2.006, -2.588], [4.012, 6.018, -2.588], [0.0, 0.0, -1.294], [0.0, 4.012, -1.294], [0.0, 8.024, -1.294], [4.012, 12.035, -1.294], [4.012, 4.012, -1.294], [4.012, 8.024, -1.294], [6.018, 0.0, 0.0], [6.018, 4.012, 0.0], [6.018, 8.024, 0.0], [2.006, 0.0, 0.0], [2.006, 4.012, 0.0], [2.006, 8.024, 0.0], [6.018, 10.03, 1.552], [6.018, 2.006, 1.552], [6.018, 6.018, 1.552], [2.006, 10.03, 1.552], [2.006, 2.006, 1.552], [2.006, 6.018, 1.552], [0.0, 10.03, 3.104], [0.0, 2.006, 3.104], [0.0, 6.018, 3.104], [4.012, 10.03, 3.104], [4.012, 2.006, 3.104], [4.012, 6.018, 3.104], [0.0, 0.0, 4.398], [0.0, 4.012, 4.398], [0.0, 8.024, 4.398], [4.012, 12.035, 4.398], [4.012, 4.012, 4.398], [4.012, 8.024, 4.398], [6.017, -0.003, 5.694], [6.017, 4.009, 5.694], [6.017, 8.02, 5.696], [2.005, -0.003, 5.694], [2.005, 4.009, 5.694], [2.005, 8.02, 5.695], [2.002, 2.002, 7.282], [6.014, 2.002, 7.282], [6.014, 10.026, 7.284], [2.003, 6.013, 7.284], [2.001, 10.026, 7.284], [6.012, 6.013, 7.284], [8.019, 6.012, 8.827], [4.007, 10.02, 8.826], [8.019, 1.993, 8.826], [4.007, 2.004, 8.826], [8.019, 10.026, 8.83], [4.007, 6.006, 8.831], [4.005, 12.03, 10.155], [8.017, 4.001, 10.156], [8.017, 12.027, 10.174], [4.005, 8.013, 10.168], [8.017, 8.019, 10.168], [4.005, 4.003, 10.176], [6.002, 12.026, 11.475], [1.99, 3.999, 11.476], [2.008, 12.026, 11.474], [6.02, 3.999, 11.476], [1.999, 8.014, 11.474], [6.01, 8.014, 11.474], [6.001, 1.992, 13.328], [1.988, 1.99, 13.328], [5.966, 10.022, 13.348], [1.946, 6.003, 13.347], [2.024, 10.022, 13.348], [6.044, 6.003, 13.347], [3.994, 4.086, 14.364], [8.006, 11.916, 14.401], [3.994, 7.971, 14.373], [8.006, 8.055, 14.383], [8.006, 4.132, 14.577], [3.995, 11.94, 14.568], [3.994, 2.069, 15.529], [8.006, 1.924, 15.517], [8.006, 6.127, 15.74], [3.994, 9.908, 15.713], [3.994, 6.014, 15.688], [8.006, 9.982, 15.724], [5.985, 8.005, 16.632], [2.002, 8.005, 16.632], [5.985, 12.041, 16.663], [2.003, 12.041, 16.663], [6.003, 3.978, 16.663], [1.985, 3.979, 16.663], [8.005, 2.002, 17.875], [3.993, 1.973, 17.878], [8.005, 6.623, 18.127], [3.993, 6.424, 18.045], [8.005, 9.477, 18.075], [3.993, 9.467, 18.102], [8.005, 4.195, 18.785], [3.993, 4.116, 18.863], [8.006, 11.853, 18.812], [3.994, 11.834, 18.825], [6.0, 1.98, 20.058], [1.984, 1.98, 20.057], [5.985, 5.94, 20.095], [2.001, 5.94, 20.095], [6.006, 10.065, 20.089], [1.979, 10.065, 20.089], [8.004, 8.009, 20.895], [3.993, 8.023, 20.906], [8.004, -0.038, 21.124], [3.992, 0.059, 21.161], [8.004, 4.03, 21.112], [3.992, 3.895, 21.208], [8.004, 9.973, 22.319], [3.992, 10.009, 22.279], [8.004, 6.083, 22.294], [3.992, 6.038, 22.294], [5.986, 8.025, 23.295], [1.998, 8.025, 23.295], [6.065, 12.019, 23.316], [1.919, 12.019, 23.317], [6.042, 4.054, 23.355], [1.942, 4.054, 23.355]]}}], "notes_on_the_results": {"notes": ["in cells 1 and 2 the two interfaces together are rich in the semiconductor's anions, as the search could choose among a face's endings and add atoms; a real contact with fewer to draw on could have another barrier", "at hole barriers under 0.25 eV the Fermi level is inside r²SCAN's own valence band, whose holes may hold the barrier up", "in 1 of its 2 cells the two crystals have mixed, so the interface isn't abrupt: the barrier there is that of the mixed layer found, and not of the contact's own crystal and face, and the interface energy includes the heat of that reaction, as far as this thin cell and short search let it go", "the search could add or remove atoms at the chemical potentials given, as if from a reservoir, and the interface energy includes what that gained; had the two crystals been their only source, with pure elements left over or the alloy's proportions shifted, the same cells would give 0.57 J/m², or less if those elements reacted in turn", "along (001) this ordered alloy is a stack of pure planes, and the search tried only three of each face's four endings, so which parent compound's layer meets the contact, and a surplus of up to a plane, may come from that limit or from only a slight preference"]}, "run_times": ["structure search with the learned potential PET-MAD, 2 runs (173 atoms): 588 to 762 s each on 16 vCPUs (AMD EPYC, Intel Xeon).", "r²SCAN relaxation in our DFT code, 2 runs (173 atoms): 246 to 404 s each on 16 vCPUs (AMD EPYC).", "r²SCAN single point in our DFT code (173 atoms): 1,103 s on 16 vCPUs (Intel Xeon).", "r²SCAN single point in our DFT code (173 atoms): 204 s on 16 vCPUs (Intel Xeon)."]}